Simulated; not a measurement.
{"subject": "Segregation of W in place of Ru to the coincidence interface of RuAl(110) with Ti-terminated TiN(111)", "series": ["Guests in place of Ru at the coincidence interface of RuAl(110) with Ti-terminated TiN(111), in which the guest changes", "W in place of Ru at the interfaces of RuAl (CsCl type), in which the other material or the faces that meet changes"], "method": "Plane-wave PAW r²SCAN, at a cutoff of 510 eV, with no spin–orbit coupling, zero-point energy or entropy. The periodic cell has 303 sites and one guest for every 1.64 nm² of the interface, 8.9 Å from its images. Its size is fixed, and its second interface, whose atoms are held, is 12.9 Å away across the RuAl. The learned potential PET-MAD proposed forms at the interface from 101 starts. r²SCAN relaxed 14 of those forms, mostly the likeliest to be lowest. The perfect crystal, in a cell of 128 sites, was searched likewise. Throughout, the perfect crystal included, the guest replaces one Ru atom. It may prefer another sort of site, which isn't compared here. A guest beside a vacancy wasn't tried, and a large one may lie lower there. Nor was it tried on the sites of the TiN or inside that, where it may lie lower. Relaxations ran to 0.015 eV/Å, looser than the program's default, on 3 k-points with a Gaussian smearing of 0.25 eV. Each energy is a single point on 17 k-points, at a smearing of 0.15 eV, with a search for lower electronic states, extrapolated to no smearing. In those the program solves a few k-points and interpolates to the rest, which isn't its default, and the search's trials take a coarser mesh. The other cells' meshes are about as dense. The other methods are such single points on r²SCAN's lowest structures, scaled to their own volume of RuAl: PBEsol (480 eV, lengths × 0.9975) and RPBE (480 eV, lengths × 1.0131). Neighbours are an element's atoms up to 1.25 times as far as its nearest. A segregation energy is a form's energy less that of the guest's lowest form in the perfect crystal, so a negative one means that the interface binds it. Whether the guest would dissolve or precipitate isn't tested.", "known_errors": "In our tests on 6 cases at interfaces, twice the area moved the lowest segregation energy by 0.04 eV on average (8% of the mean size, and at most 0.11 eV), and the change in the work of separation by 0.07 eV on average (8% of the mean size, and at most 0.18 eV). Harder searches on other potentials found a form over 0.05 eV lower, in the bulk or at the interface, in none of 20 random cases, and on the faces in 4 of 20. None of those tests had a compound wire or SiO2. ", "lab_check": "Too few measurements could be compared to pass or fail our segregation energies at interfaces. Against the only one, a loosely measured enthalpy at Al's interface with Al₂O₃, r²SCAN bound the guest too weakly, by 57% of the measured size.", "clean_interface": {"method": "r²SCAN", "surface_cells_of_wire_and_partner": [13, 21], "angle_between_their_shortest_lattice_vectors_deg": 11.3, "wire_strain_percent": 0, "partner_principal_strains_percent": [1.7, -1.2], "wire_thickness_A": 12.9, "partner_thickness_A": 9.5, "wire_atoms_in_a_full_layer": 26, "wire_atoms_added_at_the_interface": 0, "wires_outer_layers": [{"atoms": 26, "spacing_from_the_partners_first_layer_A": 2.29}], "pairs_across_the_interface": {"Al-N": {"shortest_A": 3.57}, "Al-Ti": {"shortest_A": 2.63, "within_3.37_A": {"pairs_per_nm2": 20.8, "mean_A": 2.97}}, "Ru-N": {"shortest_A": 3.34}, "Ru-Ti": {"shortest_A": 2.37, "within_3.67_A": {"pairs_per_nm2": 28.1, "mean_A": 2.94}}}, "work_of_separation_J_m2": 4.7, "work_of_parting_one_layer_within_the_wire_J_m2": 4.18, "found_by": "learned potentials' searches over translations and the number of the wire's formula units, with the lowest forms relaxed in r²SCAN. The orientation and termination were chosen, and the interface was kept sharp."}, "in_the_perfect_crystal": [{"form": "in place of Ru", "r²SCAN": {"site_without_the_guest": {"neighbours": "8 Al at a mean 2.58 Å and 6 Ru at a mean 2.98 Å", "Voronoi_volume_A3": 13.3}, "guest_to_neighbours_A": {"Ru": [2.63, 2.66, 2.75, 2.96, 3.02, 3.03], "Al": [2.66, 2.7, 2.73, 2.73, 2.76, 2.76, 2.79, 2.81]}, "guest_Voronoi_volume_A3": 14.3, "largest_move_of_the_host_A": 0.26, "guest_Bader_charge_e": -0.28}}], "at_the_interface": [{"form": "in place of Ru, 3.2 Å from the plane", "such_places_per_nm2": 0.61, "r²SCAN": {"site_without_the_guest": {"neighbours": "8 Al at a mean 2.58 Å and 6 Ru at a mean 3.01 Å", "Voronoi_volume_A3": 13.3}, "guest_to_neighbours_A": {"Ru": [2.5, 2.51, 2.9, 2.99], "Al": [2.63, 2.67, 2.73, 2.75, 2.76, 2.76, 2.8, 2.86]}, "guest_Voronoi_volume_A3": 14.3, "largest_move_of_the_host_A": 0.28, "guest_Bader_charge_e": -0.33, "segregation_energy_eV": 0.04}}, {"form": "in place of Ru, 3.2 Å from the plane", "such_places_per_nm2": 0.61, "r²SCAN": {"site_without_the_guest": {"neighbours": "8 Al at a mean 2.58 Å and 6 Ru at a mean 3.02 Å", "Voronoi_volume_A3": 13.3}, "guest_to_neighbours_A": {"Ru": [2.5, 2.52, 2.86, 2.99], "Al": [2.64, 2.67, 2.73, 2.75, 2.75, 2.78, 2.79, 2.86]}, "guest_Voronoi_volume_A3": 14.3, "largest_move_of_the_host_A": 0.28, "guest_Bader_charge_e": -0.33, "segregation_energy_eV": 0.04}}, {"form": "in place of Ru, 3.2 Å from the plane", "such_places_per_nm2": 0.61, "r²SCAN": {"site_without_the_guest": {"neighbours": "8 Al at a mean 2.58 Å and 6 Ru at a mean 3.02 Å", "Voronoi_volume_A3": 13.3}, "guest_to_neighbours_A": {"Ru": [2.5, 2.53, 2.8, 3.0], "Al": [2.63, 2.67, 2.73, 2.75, 2.75, 2.77, 2.78, 2.88]}, "guest_Voronoi_volume_A3": 14.2, "largest_move_of_the_host_A": 0.29, "guest_Bader_charge_e": -0.32, "segregation_energy_eV": 0.04}}, {"form": "in place of Ru, 3.2 Å from the plane", "such_places_per_nm2": 0.61, "r²SCAN": {"site_without_the_guest": {"neighbours": "8 Al at a mean 2.58 Å and 6 Ru at a mean 3.02 Å", "Voronoi_volume_A3": 13.3}, "guest_to_neighbours_A": {"Ru": [2.5, 2.53, 2.91, 2.94], "Al": [2.64, 2.67, 2.74, 2.74, 2.75, 2.78, 2.78, 2.85]}, "guest_Voronoi_volume_A3": 14.3, "largest_move_of_the_host_A": 0.28, "guest_Bader_charge_e": -0.37, "segregation_energy_eV": 0.07}}, {"form": "in place of Ru, 3.2 Å from the plane", "such_places_per_nm2": 0.61, "r²SCAN": {"site_without_the_guest": {"neighbours": "8 Al at a mean 2.57 Å and 6 Ru at a mean 3.02 Å", "Voronoi_volume_A3": 13.3}, "guest_to_neighbours_A": {"Ru": [2.51, 2.52, 2.87, 2.97], "Al": [2.64, 2.66, 2.73, 2.75, 2.75, 2.78, 2.79, 2.82]}, "guest_Voronoi_volume_A3": 14.2, "largest_move_of_the_host_A": 0.28, "guest_Bader_charge_e": -0.35, "segregation_energy_eV": 0.08}}, {"form": "in place of Ru, 3.3 Å from the plane", "such_places_per_nm2": 0.61, "r²SCAN": {"site_without_the_guest": {"neighbours": "8 Al at a mean 2.57 Å and 6 Ru at a mean 3.01 Å", "Voronoi_volume_A3": 13.2}, "guest_to_neighbours_A": {"Ru": [2.5, 2.54, 2.81, 2.96], "Al": [2.64, 2.66, 2.74, 2.75, 2.76, 2.77, 2.77, 2.86]}, "guest_Voronoi_volume_A3": 14.2, "largest_move_of_the_host_A": 0.29, "guest_Bader_charge_e": -0.32, "segregation_energy_eV": 0.08}}, {"form": "in place of Ru, 3.4 Å from the plane (the tightest site)", "such_places_per_nm2": 0.61, "r²SCAN": {"site_without_the_guest": {"neighbours": "8 Al at a mean 2.55 Å and 6 Ru at a mean 3.01 Å", "Voronoi_volume_A3": 12.9}, "guest_to_neighbours_A": {"Ru": [2.48, 2.52, 2.86, 2.94], "Al": [2.59, 2.63, 2.68, 2.73, 2.74, 2.75, 2.76, 2.77]}, "guest_Voronoi_volume_A3": 13.8, "largest_move_of_the_host_A": 0.26, "guest_Bader_charge_e": -0.49, "segregation_energy_eV": 0.21}}, {"form": "in place of Ru, 0.9 Å from the plane (the roomiest site)", "such_places_per_nm2": 0.61, "r²SCAN": {"site_without_the_guest": {"neighbours": "2 Ti at a mean 2.58 Å, 6 Al at a mean 2.65 Å and 4 Ru at a mean 3.11 Å", "Voronoi_volume_A3": 14.6}, "guest_to_neighbours_A": {"Al": [2.62, 2.7, 2.74, 2.74, 2.76, 2.82], "Ru": [2.62, 2.97, 3.03, 3.18], "Ti": [2.68, 2.76], "N": [3.6, 4.09, 4.14]}, "guest_Voronoi_volume_A3": 15.3, "largest_move_of_the_host_A": 0.24, "guest_Bader_charge_e": -1.29, "segregation_energy_eV": 0.32}}], "lowest_form": {"segregation_energy_eV": {"r²SCAN": 0.04, "PBEsol": -0.02, "RPBE": -0.01}, "agreement": "In r²SCAN, PBEsol and RPBE the value is within 0.05 eV of zero."}, "cohesion": {"method": "The cell is parted between its two materials by 13 Å of vacuum, with a dipole correction, and relaxed. The change in the work of separation is the guest's energy on the faces less that in its lowest form at the interface (Rice and Wang's measure), so a positive one strengthens it and a negative one embrittles it. This is ideal brittle parting, with no plasticity, and it matters only as far as the guest gathers there. r²SCAN relaxed 2 of the potential's forms on the faces. The two materials stay joined at the cell's second interface.", "lab_check": "This sort missed its lab check, of the sign of a guest's effect on adhesion. With the guest in the lowest form that counted on either face, r²SCAN (in some cases r²SCAN+rVV10) had the right sign in 12 of 13 cases where it lowers a measured adhesion, and in 6 of 11 where it raises one (3 of 11 before we found values on oxides' faces unsound, and stopped counting them). With the guest kept on the wire's face those were 9 of 13 and 9 of 11. Most of the measurements are loose, and a bare face can be far more reactive than a real one.", "doubts": ["Some of these results are doubtful; see the notes after them."], "with_the_guest_on_the_face_of_the_wire": {"form": "in place of Ru, 1.8 Å beneath the outermost plane of the face of RuAl", "r²SCAN": {"site_without_the_guest": {"neighbours": "8 Al at a mean 2.58 Å and 6 Ru at a mean 2.98 Å", "Voronoi_volume_A3": 13.2}, "guest_off_that_site_A": 0.35, "guest_to_neighbours_A": {"Ru": [2.42, 2.42, 2.92, 2.94], "Al": [2.75, 2.76, 2.76, 2.76, 2.76, 2.77, 2.88, 2.89]}, "guest_Voronoi_volume_A3": 14.3, "largest_move_of_the_host_A": 0.47, "guest_Bader_charge_e": 0.02, "change_in_work_function_eV": -0.05, "segregation_energy_eV": -1.02}, "change_in_work_of_separation_eV_per_guest": {"r²SCAN": -1.06, "PBEsol": -1.03, "RPBE": -0.95}, "at_this_coverage": {"r²SCAN": {"J_m2": -0.1, "percent_of_the_clean_work": -2.2}}, "agreement": "The methods agree on the sign. In r²SCAN, PBEsol and RPBE it lowers the work of this parting, which may not be the easiest. They span 0.11 eV, or 10% of the largest."}, "with_the_guest_on_the_face_of_the_other_material": "No form there counted, so there's no value, though that parting may be the easier one.", "notes_on_the_results": {"doubts": ["In r²SCAN, PBEsol and RPBE, on the faces, the cell without the guest is magnetic, and the guest can change its moments.", "The clean RuAl parts more easily within itself, so this isn't where the joint would break, and its own atoms may also gain by staying on the other face."]}}, "structure": {"about": "The lowest form at the interface, relaxed in r²SCAN, in Å, from the guest outwards. The interface is normal to z.", "cell": [[-2.983, 8.436, 0.0], [-17.896, -4.218, 0.0], [0.049, 0.296, 22.402]], "atoms": "W 0.00 0.00 0.00; Ru 0.05 1.90 -1.63; Ru 0.03 -1.91 -1.62; Al -1.66 0.00 -2.04; Al 1.74 -0.02 -2.03; Al -1.62 -2.17 0.36; Al 1.68 2.14 0.35; Al -1.58 2.23 0.37; Al 1.53 -0.03 2.30; Al 1.66 -2.22 0.38; Al -1.62 0.06 2.36; Ru -2.89 0.03 0.25; Ru 2.98 -0.05 0.25; Ru 0.05 2.03 2.48; Ru 0.01 -2.02 2.53; Ru 0.05 -0.01 -3.94; Ru -2.96 2.14 -1.81; Ru -2.96 -2.11 -1.86; Ru 3.05 2.10 -1.84; Ru 3.04 -2.15 -1.82; Ru 0.09 4.15 0.28; Ru 0.00 -4.15 0.29; Ru 3.09 1.97 2.53; Ru -3.16 -2.03 2.49; Ru -3.00 2.20 2.54; Ru 3.14 -2.21 2.57; Al -1.45 2.10 -3.87; Al 1.54 2.10 -3.90; Al -1.45 -2.12 -3.94; Al 1.53 -2.12 -3.92; Ti -0.37 -0.42 4.71; Al -1.47 -4.20 -1.86; Al 1.55 4.18 -1.86; Al 1.53 -4.22 -1.81; Al -4.46 0.01 -1.90; Al 4.53 -0.03 -1.92; Al -1.50 -4.09 2.30; Al -4.49 -2.06 0.21; Al -4.46 2.15 0.30; Al -1.38 4.19 2.33; Al 1.69 4.10 2.31; Al 4.55 2.05 0.27; Ru -2.99 -0.02 -4.05; Al 4.56 -2.17 0.27; Ru 3.07 0.00 -4.06; Al 4.58 -0.14 2.24; Al -4.58 0.08 2.29; Ru -3.00 -4.21 0.22; Ru 3.09 4.18 0.23; Ti 1.52 1.86 4.62; Ti -1.45 2.38 4.63; Ti 2.56 -1.01 4.67; Ti 0.54 -3.25 4.67; Ru 0.03 4.20 -3.92; Ru 0.03 -4.21 -3.93; Ti -3.34 0.18 4.73; Ti -2.34 -2.61 4.68; Ru -5.94 0.03 0.21; N 1.23 0.16 5.83; Ru 6.01 -0.07 0.18; N -1.73 0.73 5.84; Al -1.38 -0.03 -6.05; N -0.72 -2.08 5.87; Al 1.53 0.01 -6.09; Al -4.46 2.11 -3.93; Ru 0.05 2.12 -5.97; Al -4.43 -2.14 -4.00; Al 4.51 -2.13 -3.96; Al 4.52 2.12 -3.99; Ru 0.05 -2.13 -6.06; Al -4.43 -4.22 -1.98; Al -4.56 -4.07 2.12; Al 4.54 4.20 -1.94; Ru -2.94 -4.24 -4.03; Ru 3.02 4.22 -4.01; N 0.20 2.95 5.86; Ru -5.94 2.11 -1.87; Ru -5.94 -2.11 -1.93; Ti 0.46 4.61 4.69; Ti 4.51 1.29 4.65; Al 4.67 4.12 2.25; Ru 6.01 2.08 -1.90; Ru 6.02 -2.15 -1.89; N 2.19 -2.68 5.85; Ru 6.02 1.99 2.50; Ru -5.97 2.23 2.54; Ru -6.17 -2.05 2.39; Ru -2.94 2.06 -5.97; Ru 6.21 -2.24 2.46; Ti -4.40 2.93 4.66; N 3.18 2.36 5.86; N -3.69 -1.49 5.85; Ti 3.45 4.02 4.70; Ru 3.00 -2.09 -6.07; Ru -2.91 -2.16 -6.11; Ru 3.00 2.16 -6.07; Ti -0.11 1.27 7.02; N 4.17 -0.43 5.81; Ru -5.93 -0.03 -4.05; Ru 5.99 0.00 -4.07; Ru -5.94 -4.19 0.07; Ti 0.90 -1.55 7.05; Ti -5.30 -2.01 4.60; Ru 6.04 4.17 0.18; Ti 5.46 -1.62 4.64; N -2.76 3.53 5.86; Ti -2.07 -0.94 7.06; Al 1.49 -4.22 -6.01; Al -4.40 -0.08 -6.14; Al 1.47 4.26 -6.07; Al -1.45 -4.26 -6.09; N -4.72 1.30 5.82; Ti 2.87 0.69 7.02; Al 4.50 0.04 -6.20; Al -7.42 -0.01 -1.95; N -2.74 -4.31 5.80; Al -7.43 2.11 0.20; Al 7.48 -0.03 -2.00; Al -7.47 -2.10 0.14; Al 7.48 2.07 0.19; Al -7.52 0.06 2.22; Al 7.56 -0.15 2.11; Al 7.56 -2.16 0.18; Ti -3.07 1.85 7.03; Ti -6.36 0.78 4.62; Ti -4.37 -4.90 4.66; Ti -1.11 -3.77 7.04; Ti 1.87 3.49 7.04; Ti -1.12 4.08 7.07; Al -1.43 2.07 -7.89; Ti 3.86 -2.15 7.02; N -0.44 -0.40 8.30; Ru 0.15 0.08 -8.33; Ru -5.92 -4.25 -4.10; Ru 6.01 4.22 -4.08; N 5.14 -3.27 5.81; Al 1.47 2.24 -8.01; Al 1.46 -2.09 -8.08; Al -1.34 -2.19 -8.12; N 1.55 1.81 8.28; Ti -5.06 -0.35 7.02; N 6.19 1.76 5.82; Ti 6.51 3.40 4.63; Ti -4.07 -3.17 6.99; Al -7.41 2.09 -4.02; Al -7.41 -2.14 -4.05; N 2.54 -1.01 8.28; Ru -2.71 -0.08 -8.29; Al -4.40 -4.28 -6.20; Al 4.47 4.26 -6.17; Ru -5.91 2.04 -6.11; Al 7.48 -2.12 -4.03; N -1.43 2.41 8.30; Al 7.49 2.10 -4.04; Al -7.44 -4.21 1.99; Al -7.42 -4.23 -2.03; Ru -5.88 -2.18 -6.15; Ru 5.96 -2.07 -6.12; Al 7.50 4.20 -1.97; Ru 5.98 2.14 -6.15; Ti 7.49 0.67 4.66; N -6.68 -0.90 5.80; N -5.71 -3.70 5.74; Ru -8.91 -0.01 0.16; Al 7.57 4.17 2.19; Ru 3.00 0.10 -8.39; N 0.56 -3.22 8.30; N -3.42 0.20 8.28; N 5.16 4.55 5.76; Ru 8.98 -0.04 0.07; Ti 4.88 2.89 7.00; N -2.42 -2.62 8.27; Ti 5.83 0.08 7.00; N 7.14 -1.04 5.78; Ru -0.16 4.25 -8.26; Al -4.33 1.93 -8.02; Ru -8.91 2.10 -1.94; Ru -8.92 -2.13 -1.94; Ru -0.03 -4.38 -8.32; Ru 8.87 2.00 2.44; Ru -8.84 2.23 2.42; Al 4.37 -2.02 -8.13; Ru 9.00 -2.13 -1.95; N 4.54 1.19 8.25; Al -4.28 -2.21 -8.19; N 0.55 4.62 8.29; Al 4.43 2.23 -8.14; Ti -6.05 2.45 7.00; Ti 1.20 0.12 9.53; Ti -8.32 -1.42 4.60; Al -7.38 -0.06 -6.20; Ti -7.38 -4.21 4.62; Al 7.47 0.02 -6.20; Ru 9.19 -2.16 2.36; Ti -1.79 0.75 9.55; Ti -0.76 -2.09 9.54; Ru -8.90 -0.02 -4.09; Ti 8.40 -2.21 4.59; N -7.72 1.91 5.77; Ru 2.82 4.34 -8.36; N 3.54 4.01 8.26; N -4.41 3.00 8.28; Ru 8.98 -0.02 -4.10; Ru -2.90 -4.37 -8.43; Ti 0.24 2.93 9.54; N -5.41 -2.03 8.23; N 5.53 -1.62 8.25; Ti 6.84 -2.75 6.98; Ru -5.73 -0.11 -8.38; Ti 2.24 -2.69 9.57; Ti -7.04 -2.58 6.95; Ru 5.94 0.12 -8.41; Ti 3.24 2.31 9.51; Ti -3.77 -1.48 9.49; Ti 4.19 -0.50 9.50; N -6.41 0.79 8.23; N -4.42 -4.83 8.23; Ti -0.55 -0.71 -10.50; Ti -2.76 3.54 9.54; Al -7.40 -4.26 -6.22; Al -10.36 2.09 0.13; Al -7.42 -6.34 -4.07; Ti -9.43 1.41 4.60; Al 7.49 4.21 -6.22; Ti -8.06 0.26 6.97; Ti -6.07 -5.37 6.97; Ti -4.76 1.34 9.52; Ti 7.87 2.27 6.97; N 8.20 3.92 5.76; Ti 1.53 1.43 -10.56; Ti -2.78 -4.28 9.51; N -0.12 1.25 10.74; Ti -1.49 2.09 -10.52; N 0.87 -1.53 10.75; Ti 2.51 -1.31 -10.53; N 9.19 1.14 5.76; N -2.15 -0.93 10.71; Ti 6.83 5.08 6.94; Ru -8.89 -2.13 -6.16; Ru -8.90 2.06 -6.18; N 6.53 3.40 8.23; Ti 2.23 5.13 9.52; Ru 8.96 -2.10 -6.17; N 2.88 0.63 10.68; Ti 0.55 -3.54 -10.49; Ti -3.58 -0.12 -10.50; Ru -5.88 -4.32 -8.44; N 7.52 0.58 8.22; Ru 5.90 4.29 -8.46; Al -7.30 -2.19 -8.19; Al 7.35 -2.00 -8.19; Al -7.39 1.95 -8.18; Ti -2.52 -2.91 -10.51; Ti 8.83 -0.55 6.96; Al 7.51 2.11 -8.17; Ti 0.62 4.31 -10.48; N -3.12 1.87 10.77; N -1.11 -3.74 10.73; N 1.93 3.43 10.73; Ti 6.20 1.70 9.49; Ti 4.52 0.80 -10.54; N -1.06 4.06 10.76; N 3.91 -2.16 10.75; Ti -6.76 -0.89 9.44; Ti -5.76 -3.68 9.48; Ti 3.56 3.71 -10.54; Ti 5.21 4.53 9.49; N 10.13 -1.68 5.75; Ti -4.51 2.77 -10.55; N -8.39 -1.43 8.21; N -7.40 -4.24 8.20; N -5.14 -0.34 10.66; N -4.11 -3.13 10.69; Ti 7.20 -1.10 9.46; N 8.52 -2.23 8.22; N 4.90 2.82 10.70; Ti 5.57 -1.93 -10.59; N 5.89 0.02 10.65; Ti -5.54 -2.31 -10.61; Ru -8.88 -0.11 -8.47; Ru 8.97 0.01 -8.42; Ti -7.72 1.94 9.47; Ti -6.54 0.48 -10.57; Ti -4.47 -5.06 -10.55; N -9.38 1.39 8.20; N -6.09 2.48 10.71; Ti 6.47 3.10 -10.55; Al -7.48 -6.33 -8.21; Ti 7.50 0.23 -10.51; N 6.92 -2.77 10.70; N -7.09 -2.56 10.67; Ti 8.17 3.94 9.45; Ti 9.18 1.12 9.48; N -8.10 0.25 10.63; N -6.06 -5.36 10.64; N 7.85 2.23 10.68; Ti -7.43 -4.52 -10.52; N 6.88 5.06 10.66; Ti -8.50 -1.70 -10.59; Ti 8.56 -2.52 -10.57; N 8.87 -0.56 10.64; Ti 10.19 -1.69 9.44; Ti -9.42 1.12 -10.58"}, "run_times": ["relaxations with the learned potential PET-MAD, which propose the guest's sites, 3 runs (128 to 303 atoms): 70 to 1,050 s each on 16 vCPUs (AMD EPYC).", "r²SCAN relaxation, 2 runs (128 atoms): 128 to 138 s each on 8 vCPUs (AMD EPYC).", "r²SCAN single point, with a search for lower electronic states, in the DFT code, 2 runs (128 to 303 atoms): 37 to 88 s each on one H200.", "r²SCAN single point, with a search for lower electronic states, in the DFT code (128 atoms): 376 s on 16 vCPUs (AMD EPYC).", "PBEsol stresses of the perfect crystal, for its lattice, in the DFT code (2 atoms): 5 s on 16 vCPUs (AMD EPYC).", "PBEsol single point, with a search for lower electronic states, in the DFT code (128 atoms): 122 s on 16 vCPUs (Intel Xeon).", "PBEsol single point, with a search for lower electronic states, in the DFT code, 3 runs (128 to 303 atoms): 22 to 66 s each on one H200.", "RPBE stresses of the perfect crystal, for its lattice, in the DFT code (2 atoms): 5 s on 16 vCPUs (AMD EPYC).", "RPBE single point, with a search for lower electronic states, in the DFT code (128 atoms): 283 s on 16 vCPUs (Intel Xeon).", "RPBE single point, with a search for lower electronic states, in the DFT code, 5 runs (128 to 303 atoms): 24 to 73 s each on one H100.", "r²SCAN relaxation, 2 runs (303 atoms): 16 to 90 s each on one H200.", "r²SCAN relaxation, 14 runs (303 atoms): 527 to 1,152 s each on 16 vCPUs (AMD EPYC, AMD EPYC 9755, Intel Xeon).", "r²SCAN relaxation, 4 runs (303 atoms): 24 to 107 s each on one H100.", "r²SCAN single point, with a search for lower electronic states, in the DFT code, 10 runs (303 atoms): 85 to 272 s each on one H100.", "PBEsol single point, with a search for lower electronic states, in the DFT code, 2 runs (303 atoms): 42 to 62 s each on one H100."]}